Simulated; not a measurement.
{"formula": "Mg4In2Bi", "space_group": "I-42d", "property": "relaxed structure and formation energy", "method": {"name": "r²SCAN", "program": "dft", "known_error": "On alloys and other crystals with few anions or none in our tests, it missed measured formation enthalpies by 0.05 eV per atom and volumes by 1.5% on average. Its competing phases and elements may have used any of our builds. Put on one zero, their energies agreed within 0.13 meV per atom in nine of ten, but about one magnetic run in fifty ended in another state."}, "notes": ["A learned potential took the relaxation's first steps, and DFT finished it. No distortion of lower symmetry was looked for, except any that an order of spins or orbitals brings, so the crystal may be unstable against one.", "The values with spin–orbit coupling rest on a further run, with no atom moved. All the others leave it out.", "The hull is built from a list of measured and predicted phases of these elements, in the same method. Most of those were relaxed by a learned potential and then loosely by DFT, which in a few left the potential's cell as it was.", "Without spin–orbit coupling, which lowers free atoms of Tl, Pb, Bi and Po, the cohesive energy is too high.", "The states at the Fermi level are averaged over about 0.1 eV.", "The formation energy is relative to hcp Mg, tetragonal In and rhombohedral Bi.", "Our list of phases has no other structure of this formula, so none was compared."], "structure": {"cell": {"a": 8.779, "c": 9.104}, "sites": [["Mg", "16e", 0.0835, 0.1669, 0.293], ["In", "8d", 0.3813, 0.25, 0.125], ["Bi", "4a", 0, 0, 0]], "relaxed_in": "r²SCAN", "before_relaxation": {"source": "a calculated one from the Alexandria database", "space_group": "I-42d", "cell": {"a": 8.89, "c": 9.122}, "sites": [["Mg", "16e", 0.0844, 0.1651, 0.2945], ["In", "8d", 0.3778, 0.25, 0.125], ["Bi", "4a", 0, 0, 0]]}}, "values": {"formation_energy_eV_per_atom": -0.064, "energy_above_hull_meV_per_atom": 138, "cohesive_energy_eV_per_atom": 2.05, "band_gap_eV": 0.0, "states_at_fermi_level_per_eV_per_atom": 0.44, "unenhanced_sommerfeld_coefficient_mJ_per_K2_per_mol_of_atoms": 1.04, "density_g_per_cm3": 5.07, "volume_Å3_per_atom": 25.06, "magnetic_order": "none", "formation_energy_with_spin_orbit_eV_per_atom": -0.062, "band_gap_with_spin_orbit_eV": 0.0, "states_at_fermi_level_with_spin_orbit_per_eV_per_atom": 0.43, "dimensions_of_bonding": 3, "is_polar": false, "nearest_neighbours_Å": {"Mg–In": 3.0, "Mg–Bi": 3.04}, "neighbours": {"Mg": "4 In (1 at 3.00, 1 at 3.05 and 2 at 3.12 Å), 2 Bi at 3.04 and 3.13 Å and 3 Mg (2 at 3.28 and 1 at 3.39 Å)", "In": "8 Mg (2 at 3.00, 2 at 3.05 and 4 at 3.12 Å)", "Bi": "8 Mg (4 at 3.04 and 4 at 3.13 Å)"}, "lowest_mixture_of_other_formulas": [{"formula": "MgIn", "space_group": "P4/mmm", "share_of_atoms": 0.429, "formation_energy_eV_per_atom": -0.136, "structure_is_from": "the Materials Project"}, {"formula": "Mg3Bi2", "space_group": "Ia-3", "share_of_atoms": 0.357, "formation_energy_eV_per_atom": -0.324, "structure_is_from": "the Materials Project"}, {"formula": "Mg2In", "space_group": "P-62m", "share_of_atoms": 0.214, "formation_energy_eV_per_atom": -0.13, "structure_is_from": "the Materials Project"}], "energy_above_that_mixture_meV_per_atom": 138}, "notes_on_the_results": {"notes": ["No lower state came from starting with parallel or opposed spins."]}, "run_times": {"relaxation_and_ground_state": ["The learned potential PET-MAD, first guess at the structure, which DFT may not use (14 atoms): 11 s on 4 vCPUs (AMD EPYC).", "r²SCAN single point, 6 runs (14 atoms): from 15 s (96 k-points, light settings) to 38 s (256 k-points) on 4 vCPUs (Intel Xeon), summing to 2.9 min.", "r²SCAN single point, 5 runs (spin-polarised, light settings): from 10 s (14 atoms, 5×5×5 k-mesh) to 37 s (28 atoms, 48 k-points) on 16 vCPUs, summing to 1.8 min.", "r²SCAN relaxation (14 atoms, 5×5×5 k-mesh, 6 steps): 11 s on 16 vCPUs (Intel Xeon).", "r²SCAN single point with band energies (14 atoms, 5×5×5 k-mesh, bands at 66 k-points): 22 s on 16 vCPUs (Intel Xeon).", "r²SCAN single point with density of states (14 atoms, 4×4×4 k-mesh, 8×8×8 k-mesh for the density of states): 19 s on 16 vCPUs (Intel Xeon).", "r²SCAN+SOC single point with density of states (14 atoms, 4×4×4 k-mesh, 8×8×8 k-mesh for the density of states): 62 s on 16 vCPUs (Intel Xeon).", "Together these used 71 vCPU-minutes."]}}